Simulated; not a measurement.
{"formula": "Cs2AgSnBr5", "space_group": "Cmc2_1", "property": "relaxed structure and formation energy", "method": {"name": "r²SCAN+rVV10", "program": "dft"}, "notes": ["A learned potential took the relaxation's first steps, and DFT finished it. No distortion of lower symmetry was looked for, except any that an order of spins or orbitals brings, so the crystal may be unstable against one.", "The values with spin–orbit coupling rest on a further run, with no atom moved. All the others leave it out.", "The hull is built from a list of measured and predicted phases of these elements, in the same method. Most of those were relaxed by a learned potential and then loosely by DFT, which in a few left the potential's cell as it was.", "In our tests the cohesive energies of 22 transition metals missed by 0.4 eV per atom on average, and a compound carries its elements' errors in proportion.", "A label such as Cs1 counts that element's sites, in the structure's order.", "The formation energy is relative to bcc Cs, fcc Ag, grey Sn and solid Br₂.", "Our list of phases has no other structure of this formula, so none was compared.", "r²SCAN+rVV10 puts Cu's and Ag's filled d levels too high, so such a compound's gap is typically 1 to 2 eV too narrow, and can close."], "structure": {"cell": {"a": 4.547, "b": 20.302, "c": 14.141}, "sites": [["Cs", "4a", 0, 0.1099, 0], ["Cs", "4a", 0, 0.1283, 0.3823], ["Ag", "4a", 0, 0.4427, 0.2308], ["Sn", "4a", 0, 0.2053, 0.6781], ["Br", "4a", 0, 0.0509, 0.6315], ["Br", "4a", 0, 0.2859, 0.041], ["Br", "4a", 0, 0.3071, 0.3223], ["Br", "4a", 0, 0.342, 0.6889], ["Br", "4a", 0, 0.4996, 0.3972]], "relaxed_in": "r²SCAN+rVV10", "before_relaxation": {"source": "a calculated one from the Alexandria database", "space_group": "Cmc2_1", "cell": {"a": 4.613, "b": 20.973, "c": 14.753}, "sites": [["Cs", "4a", 0, 0.1101, 0], ["Cs", "4a", 0, 0.129, 0.3785], ["Ag", "4a", 0, 0.4462, 0.2356], ["Sn", "4a", 0, 0.2064, 0.6732], ["Br", "4a", 0, 0.0542, 0.6401], ["Br", "4a", 0, 0.2856, 0.0383], ["Br", "4a", 0, 0.308, 0.3117], ["Br", "4a", 0, 0.3412, 0.6866], ["Br", "4a", 0, 0.4995, 0.3978]]}}, "values": {"formation_energy_eV_per_atom": -1.291, "energy_above_hull_meV_per_atom": 45, "cohesive_energy_eV_per_atom": 3.02, "band_gap_eV": 2.55, "gap_is_direct": true, "least_direct_gap_eV": 2.55, "density_g_per_cm3": 4.54, "volume_Å3_per_atom": 36.26, "magnetic_order": "none", "formation_energy_with_spin_orbit_eV_per_atom": -1.284, "band_gap_with_spin_orbit_eV": 2.48, "least_direct_gap_with_spin_orbit_eV": 2.48, "dimensions_of_bonding": 3, "is_polar": true, "nearest_neighbours_Å": {"Ag–Br": 2.62, "Sn–Br": 2.78, "Cs–Br": 3.47}, "neighbours": {"Cs1": "8 Br at 3.50 to 3.79 Å", "Cs2": "8 Br at 3.47 to 3.86 Å", "Ag": "4 Br (1 at 2.62, 2 at 2.68 and 1 at 3.04 Å) [AgBr₄ tetrahedron, uneven bonds, angles 91 to 117°]", "Sn": "6 Br at 2.78 to 3.20 Å [SnBr₆ octahedron, uneven bonds, angles 83 to 99°]", "Br1": "2 Ag at 2.68 Å (116° apart), 1 Sn at 3.20 Å and 2 Cs at 3.76 and 3.86 Å", "Br2": "2 Sn at 2.99 Å (99° apart) and 3 Cs (1 at 3.62 and 2 at 3.64 Å)", "Br3": "1 Ag at 3.04 Å, 2 Sn at 3.06 Å and 3 Cs (1 at 3.73 and 2 at 3.79 Å)", "Br4": "1 Sn at 2.78 Å and 4 Cs (2 at 3.61 and 2 at 3.64 Å)", "Br5": "1 Ag at 2.62 Å and 4 Cs (2 at 3.47 and 2 at 3.50 Å)"}, "shortest_distances_of_other_pairs_Å": {"Ag–Sn": 3.84}, "lowest_mixture_of_other_formulas": [{"formula": "Cs2SnBr6", "space_group": "Fm-3m", "share_of_atoms": 0.5, "formation_energy_eV_per_atom": -1.459, "structure_is_from": "the Materials Project"}, {"formula": "Cs4SnBr6", "space_group": "R-3c", "share_of_atoms": 0.262, "formation_energy_eV_per_atom": -1.741, "structure_is_by_analogy": true}, {"formula": "CsSn2Br5", "space_group": "I4/mcm", "share_of_atoms": 0.127, "formation_energy_eV_per_atom": -1.18, "structure_is_from": "the Materials Project"}, {"formula": "Ag", "share_of_atoms": 0.111}], "energy_above_that_mixture_meV_per_atom": 45}, "notes_on_the_results": {"notes": ["Through its 4 Br, Ag shares edges with 2 Sn, and corners with 2 Ag (Ag–Br–Ag 116°). Through its 6 Br, Sn shares edges with 2 Ag and 2 Sn. That count leaves out Cs.", "No moments survive from a start with parallel spins.", "The band gap is direct, at the zone-boundary point k = (0, 1, 0). Here k is in the reciprocal axes of the conventional cell."], "on_the_method": {"known_error": "On compounds with a large volume per atom in our tests, it missed measured formation enthalpies by 0.06 eV per atom and volumes by 1.7% on average. Its competing phases and elements may have used any of our builds. Put on one zero, their energies agreed within 0.13 meV per atom in nine of ten, but about one magnetic run in fifty ended in another state."}}, "run_times": {"relaxation_and_ground_state": ["The learned potential PET-MAD, first guess at the structure, which DFT may not use (18 atoms): 9 s on 4 vCPUs (AMD EPYC).", "r²SCAN+rVV10 single point, 2 runs (18 atoms): 42 s (10 k-points) and 81 s (20 k-points, spin-polarised) on 4 vCPUs (Intel Xeon).", "r²SCAN+rVV10 relaxation, 2 runs (18 atoms): 16 s (81 k-points, 2 steps) and 36 s (20 k-points, 8 steps) on 16 vCPUs (Intel Xeon).", "r²SCAN+rVV10 single point with band energies, 3 runs (18 atoms, 20 k-points): from 16 s (bands at 10 k-points) to 25 s (bands at 27 k-points) on 16 vCPUs (Intel Xeon), summing to 59 s.", "r²SCAN+rVV10+SOC single point with band energies (18 atoms, 10 k-points, bands at 8 k-points): 27 s on 16 vCPUs (Intel Xeon).", "Together these used 46 vCPU-minutes."]}}